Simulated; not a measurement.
{"formula": "CaAgGa", "space_group": "P-6m2", "property": "relaxed structure and formation energy", "method": {"name": "r²SCAN", "program": "our DFT code", "known_error": "On alloys and other crystals with few anions or none in our tests, it missed measured formation enthalpies by 0.05 eV per atom and volumes by 1.5% on average. Its competing phases and elements may have used any of our builds. Put on one zero, their energies agreed within 0.13 meV per atom in nine of ten, but about one magnetic run in fifty ended in another state."}, "notes": ["A learned potential took the relaxation's first steps, and DFT finished it. No distortion of lower symmetry was looked for, except any that an order of spins or orbitals brings, so the crystal may be unstable against one.", "The hull is built from a list of measured and predicted phases of these elements, in the same method. Most of those were relaxed by a learned potential and then loosely by DFT, which in a few left the potential's cell as it was.", "In our tests the cohesive energies of 22 transition metals missed by 0.4 eV per atom on average, and a compound carries its elements' errors in proportion.", "The states at the Fermi level are averaged over about 0.1 eV.", "The formation energy is relative to fcc Ca, fcc Ag and α-Ga."], "values": {"formation_energy_eV_per_atom": -0.418, "energy_above_hull_meV_per_atom": 46, "cohesive_energy_eV_per_atom": 3.02, "band_gap_eV": 0.0, "states_at_fermi_level_per_eV_per_atom": 0.46, "unenhanced_sommerfeld_coefficient_mJ_per_K2_per_mol_of_atoms": 1.09, "density_g_per_cm3": 5.42, "volume_Å3_per_atom": 22.21, "magnetic_order": "none", "dimensions_of_bonding": 3, "is_polar": false, "nearest_neighbours_Å": {"Ag–Ga": 2.66, "Ca–Ag": 3.22}, "neighbours": {"Ca": "6 Ag at 3.22 Å, 6 Ga at 3.22 Å and 2 Ca at 3.64 Å", "Ag": "3 Ga at 2.66 Å and 6 Ca at 3.22 Å", "Ga": "3 Ag at 2.66 Å and 6 Ca at 3.22 Å"}, "shortest_distances_of_other_pairs_Å": {"Ag–Ag": 3.64, "Ga–Ga": 3.64}, "lowest_mixture_of_other_formulas": [{"formula": "Ca2AgGa3", "space_group": "Cm", "share_of_atoms": 0.667, "formation_energy_eV_per_atom": -0.522, "structure_is_from": "Alexandria"}, {"formula": "CaAg2", "space_group": "Imma", "share_of_atoms": 0.333, "formation_energy_eV_per_atom": -0.28, "structure_is_from": "the Materials Project"}], "energy_above_that_mixture_meV_per_atom": 24}, "structure": {"cell": {"a": 4.6, "c": 3.637}, "sites": [["Ca", "1a", 0, 0, 0], ["Ag", "1d", "1/3", "2/3", 0.5], ["Ga", "1f", "2/3", "1/3", 0.5]], "relaxed_in": "r²SCAN", "before_relaxation": {"source": "a calculated one from the Alexandria database", "space_group": "P-6m2", "cell": {"a": 4.643, "c": 3.656}, "sites": [["Ca", "1a", 0, 0, 0], ["Ag", "1d", "1/3", "2/3", 0.5], ["Ga", "1f", "2/3", "1/3", 0.5]]}}, "repeats": [{"of": "relaxation and ground state", "report": ["VASP relaxed CaAgGa again in r²SCAN, from our DFT code's structure but with its own starting spins, with VASP's own PAW files and energies of the elements. Our DFT code's values are in brackets.", "It has space group P-6m2, with a = 4.587 Å (4.600 Å), c = 3.665 Å (3.637 Å).", "Formation energy: −0.421 eV per atom (−0.418).", "Volume: 22.26 Å³ per atom (22.21).", "Gap: 0.00 eV (0.00)."], "run_times": {"this_calculation": ["The learned potential PET-OMat, finite-difference Hessian to precondition DFT's relaxation, 2 runs (3 atoms): 11 to 12 s each on 4 vCPUs (AMD EPYC)."]}}], "notes_on_the_results": {"notes": ["The crystal lies 46 meV per atom above another structure of this formula, one built by analogy with a form of CeAgGa, in space group Imm2. That structure has a formation energy of −0.464 eV per atom and 21.8 Å³ per atom, and is listed with 6 atoms in its primitive cell. On its own mesh of k-points, that structure's gap is zero in r²SCAN.", "No lower state came from starting with parallel or opposed spins."]}, "run_times": {"relaxation_and_ground_state": ["The learned potential PET-MAD, first guess at the structure, which DFT may not use (3 atoms): 9 s on 4 vCPUs (AMD EPYC).", "Our DFT code, r²SCAN single point, 9 runs: from 3 s (3 atoms, 640 k-points, light settings) to 29 s (6 atoms, 384 k-points, spin-polarised, light settings) on 4 vCPUs (Intel Xeon), summing to 93 s.", "Our DFT code, r²SCAN relaxation (3 atoms, 640 k-points, 5 steps): 7 s on 4 vCPUs (Intel Xeon).", "Our DFT code, r²SCAN relaxation (3 atoms, 4,050 k-points, 5 steps): 13 s on 16 vCPUs (Intel Xeon).", "Our DFT code, r²SCAN single point with band energies (3 atoms, 891 k-points, bands at 248 k-points): 8 s on 4 vCPUs (Intel Xeon).", "Together these used 11 vCPU-minutes."]}}